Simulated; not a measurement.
{"formula": "Li4V5O10", "space_group": "P1", "property": "magnetic ground state among collinear orders", "method": {"name": "r²SCAN+U (U = 1 eV on V)", "program": "dft", "known_error": "On oxides and halides with a U in our tests, it told rightly whether a magnet has a net moment or is an antiferromagnet in 158 of 184, missed measured ordered moments by 0.3 μB on average, and gave an order to 10 of 11 that really have none. Its competing phases and elements may have used any of our builds. Put on one zero, their energies agreed within 0.13 meV per atom in nine of ten, but about one magnetic run in fifty ended in another state."}, "notes": ["The moments are spins alone, and a site's is that within a sphere whose radius is about 0.4 of its atom's shortest bond.", "A label such as V1 counts that element's sites, in the structure's order.", "In our tests on oxides, the gap in r²SCAN with a U missed measured ones by 0.5 eV on average, and was about as often too wide as too narrow."], "caution": "Some of these results are doubtful; see the notes after them.", "structure": {"cell": {"a": 5.048, "b": 5.13, "c": 7.659, "alpha": 71.52, "beta": 72.23, "gamma": 80.99}, "sites": [["Li", "1a", 0, 0, 0], ["Li", "1a", 0.0053, 0.8392, 0.3788], ["Li", "1a", 0.004, 0.3774, 0.2066], ["Li", "1a", 0.4873, 0.1007, 0.2969], ["V", "1a", 0.0141, 0.6133, 0.778], ["V", "1a", 0.4982, 0.7006, 0.1024], ["V", "1a", 0.5157, 0.93, 0.6728], ["V", "1a", 0.5106, 0.3003, 0.8929], ["V", "1a", 0.5313, 0.5101, 0.4718], ["O", "1a", 0.2726, 0.8227, 0.5453], ["O", "1a", 0.2721, 0.6655, 0.9225], ["O", "1a", 0.2854, 0.4843, 0.3057], ["O", "1a", 0.2881, 0.0534, 0.1213], ["O", "1a", 0.2911, 0.2832, 0.7269], ["O", "1a", 0.7243, 0.1615, 0.4412], ["O", "1a", 0.73, 0.9336, 0.8546], ["O", "1a", 0.7464, 0.5717, 0.6473], ["O", "1a", 0.7449, 0.7457, 0.2405], ["O", "1a", 0.7637, 0.3881, 0.0189]], "relaxed_in": "r²SCAN+U (U = 1 eV on V)", "starting_structure": "a calculated one from the Materials Project"}, "values": {"magnetic_order": "antiferromagnetic", "kind_of_order_is_decided_in_this_method": true, "net_moment_μB_per_formula_unit": 0.0, "site_moments_μB": {"V1": [1.5, -1.5], "V2": [0.86, -0.86], "V3": [1.43, -1.43], "V4": [1.46, -1.46], "V5": [1.35, -1.35], "O3": [0.05, -0.05], "O5": [0.05, -0.05]}, "list_of_orders": [{"order": "the ground state's order (spins opposed in none of the V3–V5 pairs at 2.89 Å, all of the V3–V4 pairs at 2.95 Å, all of the V1–V4 pairs at 2.95 Å, none of the V2–V4 pairs at 2.97 Å, all at 3.00 Å, none of the V1–V5 pairs at 4.08 Å, none of the V1–V3 pairs at 4.13 Å and none of the V1–V4 pairs at 4.17 Å)", "energy_meV_per_magnetic_atom": -21}, {"order": "spins opposed in none of the V3–V5 pairs at 2.89 Å, all of the V3–V4 pairs at 2.95 Å, none of the V1–V4 pairs at 2.95 Å, none of the V2–V4 pairs at 2.97 Å, none at 3.00 Å, all of the V1–V5 pairs at 4.08 Å, none of the V1–V3 pairs at 4.13 Å and none of the V1–V4 pairs at 4.17 Å", "energy_meV_per_magnetic_atom": -19.2}, {"order": "spins opposed in none of the V3–V5 pairs at 2.89 Å, all of the V3–V4 pairs at 2.95 Å, none of the V1–V4 pairs at 2.95 Å, all of the V2–V4 pairs at 2.97 Å, all at 3.00 Å, all of the V1–V5 pairs at 4.08 Å, none of the V1–V3 pairs at 4.13 Å and none of the V1–V4 pairs at 4.17 Å", "energy_meV_per_magnetic_atom": -19.0}, {"order": "spins opposed in all of the V3–V5 pairs at 2.89 Å, all of the V3–V4 pairs at 2.95 Å, all of the V1–V4 pairs at 2.95 Å, all of the V2–V4 pairs at 2.97 Å, all at 3.00 Å, all of the V1–V5 pairs at 4.08 Å, all of the V1–V3 pairs at 4.13 Å and all of the V1–V4 pairs at 4.17 Å", "energy_meV_per_magnetic_atom": -14.5}, {"order": "parallel spins", "energy_meV_per_magnetic_atom": 0}]}, "ground_state": {"method": "r²SCAN+U", "program": "dft", "energy_above_hull_meV_per_atom": 42}, "notes_on_the_results": {"notes": ["By their coarse meshes of k-points, the list's energies can be several meV off.", "Spins are parallel out to 2.89 Å, and opposed in all of the V3–V4 pairs at 2.90 Å and in all of the V1–V3 pairs at 2.96 Å. The spins form alternating (010) layers, 1.5 to 1.8 Å apart. The pairs that O bridges at over 140° are V–O–V at 4.05 to 4.18 Å (169 to 173°), all parallel.", "This is the lowest state found from 42 collinear starts. The list's distances and energies, per V, are from rougher runs with fewer k-points, on the structure relaxed from parallel spins. With the two compared states relaxed and with the full k-points, this state lies 28 meV per V below parallel spins. The list leaves out further states, from −18.1 up.", "The electrons with a U may settle in several states, and this is the lowest that a search found in this cell."]}}